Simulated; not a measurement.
{"formula": "Sc6Ru5Si", "space_group": "Cmmm", "property": "surface energy and work function", "of": {"face": "(0 0 1)", "terminations": ["Ru2Si, with 3 Sc at 1.65 Å beneath it as cut", "3 Sc, with 3 Ru at 1.58 Å beneath it as cut"]}, "method": {"name": "r²SCAN on a slab", "program": "dft", "known_error": "In our r²SCAN tests, work functions were 0.2 eV too low on average and up to 0.7 (37 faces of 16 crystals), and five elements' mean surface energies within 21% of measurement; compounds' are untested."}, "notes": ["The surface stress is rough: in our test on one face of a metal, it went from 0.8 to 1.9 N/m with the mesh and the thickness.", "The cut breaks 26.2 Sc–Ru (2.78 to 2.79 Å), 13.1 Sc–Si (2.81 to 2.83 Å), 9.8 Sc–Sc (3.28 to 3.37 Å), 6.5 Ru–Ru (3.23 Å) and 3.3 Ru–Si (3.23 Å) bonds per nm², for the two new faces together.", "The slab's two sides differ, so its energy and stress are their means, and any pair of numbers is in the order of the terminations.", "The slab is bare and stoichiometric. A learned potential (PET-OMat) chose its cut and starting positions, from which r²SCAN relaxed it, with its middle held. A reconstruction may have been missed, and no other thickness was tried."], "structure": {"cell": {"a": 4.504, "b": 13.566, "c": 6.463}, "sites": [["Sc", "4k", 0, 0, 0.2397], ["Sc", "8n", 0, 0.3298, 0.246], ["Ru", "2b", 0.5, 0, 0], ["Ru", "4i", 0, 0.1661, 0], ["Ru", "4j", 0, 0.1631, 0.5], ["Si", "2c", 0.5, 0, 0.5]], "relaxed_in": "r²SCAN", "starting_structure": "a calculated one from the Alexandria database", "slab": {"atoms": 24, "thickness_A": 12.9, "surface_cell": {"a": 4.5, "b": 7.15, "gamma": 108.4}}}, "values": {"mean_surface_energy_J_per_m2": 2.07, "work_function_eV": [4.53, 2.92], "mean_tensile_surface_stress_averaged_over_directions_N_per_m": 1.8, "outer_atoms_move_out_from_slab_middle_A": [{"Ru": -0.01, "Si": -0.07}, {"Sc": -0.06}]}, "ground_state": {"method": "r²SCAN", "program": "dft", "energy_above_hull_meV_per_atom": 32, "magnetic_order": "none"}, "notes_on_the_results": {"notes": ["Another cut of this face gives 1.84 J/m²."]}, "run_times": {"this_property": ["The learned potential PET-OMat, first guess at the structure, which DFT may not use (12 atoms): 12 s on 4 vCPUs (Intel Xeon).", "The learned potential PET-OMat, screening and relaxations of candidate slabs, 3 runs (at most 112 atoms): from 32 s (1 face) to 6.7 min (14 faces) on 16 vCPUs (AMD EPYC), summing to 7.8 min.", "r²SCAN relaxation in a fixed cell, 4 runs (cell with vacuum): from 49 s (24 atoms, 48 k-points, 4 steps) to 2.5 min (48 atoms, 24 k-points, 5 steps) on 16 vCPUs (Intel Xeon), summing to 6.5 min.", "r²SCAN single point, 8 runs: from 28 s (12 atoms, 1,584 k-points) to 2.2 min (60 atoms, 36 k-points, cell with vacuum) on 16 vCPUs (Intel Xeon), summing to 9.3 min.", "Together these used 6.3 vCPU-hours.", "These runs were for 4 cuts of its faces together."]}}